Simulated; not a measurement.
{"formula": "Fe2VS4", "space_group": "Cm", "property": "relaxed structure and formation energy", "method": {"name": "r²SCAN", "program": "dft", "known_error": "On compounds other than oxides and halides in our tests, it missed measured formation enthalpies by 0.06 eV per atom and volumes by 1.6% on average. Its competing phases and elements may have used any of our builds. Put on one zero, their energies agreed within 0.13 meV per atom in nine of ten, but about one magnetic run in fifty ended in another state."}, "notes": ["A learned potential took the relaxation's first steps, and DFT finished it. No distortion of lower symmetry was looked for, except any that an order of spins or orbitals brings, so the crystal may be unstable against one.", "The hull is built from a list of measured and predicted phases of these elements, in the same method. Most of those were relaxed by a learned potential and then loosely by DFT, which in a few left the potential's cell as it was.", "In our tests the cohesive energies of 22 transition metals missed by 0.4 eV per atom on average, and a compound carries its elements' errors in proportion.", "A label such as Fe1 counts that element's sites, in the structure's order.", "The formation energy is relative to ferromagnetic bcc Fe, bcc V and orthorhombic S₈.", "Our list of phases has no other structure of this formula, so none was compared.", "Its gap is called direct or indirect in the zone of the magnetic cell, which is twice as large as the crystal's primitive cell and folds its bands.", "r²SCAN's large moments can open a gap in a chalcogenide or pnictide of Fe, Co or Ni that is really a metal, as FeSe is, though a real gap may also be over twice as wide.", "r²SCAN can choose the wrong magnetic order, or give one to a crystal that really has none."], "caution": "Some of these results are doubtful; see the notes after them.", "values": {"formation_energy_eV_per_atom": -0.759, "energy_above_hull_meV_per_atom": 47, "cohesive_energy_eV_per_atom": 4.45, "band_gap_eV": 0.14, "gap_is_direct": false, "least_direct_gap_eV": 0.17, "density_g_per_cm3": 4.17, "volume_Å3_per_atom": 16.54, "magnetic_order": "antiferromagnetic", "kind_of_order_is_decided_in_this_method": true, "net_moment_μB_per_formula_unit": 0.0, "dimensions_of_bonding": 3, "is_polar": true, "nearest_neighbours_Å": {"Fe–S": 2.31, "V–S": 2.34}, "neighbours": {"Fe1": "6 S at 2.31 to 2.58 Å, 1 Fe at 2.98 Å and 2 V at 3.02 Å [FeS₆ octahedron, uneven bonds, angles 79 to 101°]", "Fe2": "6 S at 2.39 to 2.49 Å and 1 V at 2.83 Å [FeS₆ octahedron]", "V": "6 S at 2.34 to 2.54 Å and 3 Fe (1 at 2.83 and 2 at 3.02 Å) [VS₆ octahedron, angles 80 to 99°]", "S1": "2 Fe at 2.31 and 2.48 Å and 2 V at 2.39 Å", "S2": "1 V at 2.34 Å and 3 Fe (2 at 2.35 and 1 at 2.39 Å)", "S3": "4 Fe (2 at 2.49 and 2 at 2.56 Å) and 1 V at 2.54 Å", "S4": "3 Fe (2 at 2.45 and 1 at 2.58 Å) and 2 V at 2.50 Å"}, "shortest_distances_of_other_pairs_Å": {"V–V": 3.45}, "lowest_mixture_of_other_formulas": [{"formula": "Fe4S5", "space_group": "P4/n", "share_of_atoms": 0.571, "formation_energy_eV_per_atom": -0.563, "structure_is_from": "Alexandria"}, {"formula": "V3S4", "space_group": "C2/m", "share_of_atoms": 0.333, "formation_energy_eV_per_atom": -1.304, "structure_is_from": "the Materials Project"}, {"formula": "FeS2", "space_group": "Pnnm", "share_of_atoms": 0.095, "formation_energy_eV_per_atom": -0.518, "structure_is_from": "the Materials Project"}], "energy_above_that_mixture_meV_per_atom": 47}, "structure": {"cell": {"a": 12.536, "b": 3.454, "c": 5.974, "beta": 116.49}, "sites": [["Fe", "2a", 0, 0, 0], ["Fe", "2a", 0.2631, 0, 0.3152], ["V", "2a", 0.5137, 0, 0.5993], ["S", "2a", 0.1422, 0, 0.8535], ["S", "2a", 0.3743, 0, 0.7607], ["S", "2a", 0.6235, 0, 0.3295], ["S", "2a", 0.8946, 0, 0.2851]], "relaxed_in": "r²SCAN", "before_relaxation": {"source": "a calculated one from the Alexandria database", "space_group": "Cm", "cell": {"a": 11.817, "b": 3.197, "c": 5.711, "beta": 115.22}, "sites": [["Fe", "2a", 0, 0, 0], ["Fe", "2a", 0.2685, 0, 0.3192], ["V", "2a", 0.526, 0, 0.6326], ["S", "2a", 0.1593, 0, 0.8871], ["S", "2a", 0.372, 0, 0.7648], ["S", "2a", 0.6262, 0, 0.3292], ["S", "2a", 0.9051, 0, 0.2922]]}}, "notes_on_the_results": {"notes": ["Through its 6 S, Fe1 shares a face with 1 Fe, edges with 2 Fe and 4 V, and corners with 6 Fe (Fe–S–Fe 125 to 130°). Through its 6 S, Fe2 shares faces with 1 Fe and 1 V, edges with 2 Fe, and corners with 6 Fe (Fe–S–Fe 125 to 130°) and 6 V. Through its 6 S, V shares a face with 1 Fe, edges with 4 Fe and 2 V, and corners with 6 Fe.", "The FeS₂ in the mixture lies 11 meV per atom below its usual form, which is in space group Pa-3 (COD 7700358).", "Against the structure on which the magnetic orders were first compared, the lowest one's relaxation strains the crystal by up to 1.9% and shifts atoms by up to 0.10 Å."]}, "run_times": {"relaxation_and_ground_state": ["The learned potential PET-OMat, first guess at the structure, which DFT may not use (7 atoms): 8 s on 4 vCPUs (Intel Xeon).", "r²SCAN single point, 2 runs (7 atoms): 7 s (384 k-points, light settings) and 16 s (96 k-points, spin-polarised) on 4 vCPUs (AMD EPYC).", "r²SCAN single point, 34 runs (spin-polarised): from 7 s (7 atoms, 432 k-points, light settings) to 48 s (14 atoms, 480 k-points) on 16 vCPUs, summing to 10 min.", "r²SCAN relaxation, 6 runs (spin-polarised): from 13 s (7 atoms, 384 k-points, 2 steps) to 1.8 min (14 atoms, 6×6×6 k-mesh, 12 steps) on 16 vCPUs (AMD EPYC), summing to 4.6 min.", "r²SCAN single point, 2 runs (7 atoms, 480 k-points, spin-polarised, light settings): 58 s to 2.1 min each on 16 vCPUs (AMD EPYC).", "r²SCAN single point with band energies, 3 runs (14 atoms, 480 k-points, spin-polarised): from 46 s (bands at 38 k-points) to 71 s (bands at 169 k-points) on 16 vCPUs (AMD EPYC), summing to 2.8 min.", "Together these used 5.6 vCPU-hours."]}}